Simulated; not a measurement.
{"property": "hyperfine couplings of a paramagnetic defect, as ESR and ENDOR would see them", "host": "monoclinic HfO₂", "formula": "HfO2", "defect": "C on a site of O next to S on a site of O", "symbol": "C_O–S_O", "charge": 1, "spin_S": "1/2", "lies_on": "site 2 of O's 2 kinds (3 Hf at a mean 2.08 Å in the crystal) and site 2 of O's 2 kinds (3 Hf at a mean 2.08 Å in the crystal)", "method": "Every coupling is calculated by DFT, and not measured, in the plane-wave PAW program VASP 6.6.1 (a patched build), with the tensors as in Szász, Hornos, Marsman and Gali (Phys. Rev. B 88, 075202). Each is under its method's name: the screened hybrid HSE06; DD-PBE0, an unscreened hybrid with a share of 1/ε∞ = 0.22 of exact exchange (with ε∞ from r²SCAN in our DFT code); the meta-GGA r²SCAN; or the GGA PBEsol. With less exact exchange a trapped carrier tends to spread further. The cell has 144 sites, on r²SCAN's lattice from our DFT code, with the Γ point alone, a cutoff of 400 eV and the PAW files C, Hf_sv, O and S_GW. The starting structure and the spin came from an earlier search over sites, shapes and spins, in r²SCAN and HSE06 in our DFT code. HSE06 relaxed it at that spin, aiming at forces under 0.05 eV/Å. Each method was then made self-consistent at that one structure and spin, from HSE06's orbitals. The contact term includes VASP's perturbative term for the core's polarisation at C and O, which VASP finds with a GGA's potential in every method. It leaves out the frozen core's polarisation at Hf and S. No quadrupole coupling is given for Hf, as the field gradient there depends too much on the PAW file or on spin–orbit coupling. The calculation is scalar-relativistic, with no spin–orbit coupling, and so has no g shift and no orbital term. It has no vibrations either. Nuclear spins, moments and abundances are from EasySpin's table, after Stone (IAEA INDC(NDS)-0658 and 0650).", "lab_check": "For nuclei other than transition-metal guests' own, the method passed its check against 73 measured couplings of 45 centres: HSE06's median error in a coupling's size was 7%, with 65 within 30%. DD-PBE0's was 7%, r²SCAN's 10% and PBEsol's 19%. HSE06's median error in 16 measured quadrupole couplings' sizes was 8%, and 58 of 71 centres had the point group of their source's model. Signs weren't checked, and many of the measured values were read from abstracts or from others' tables. Another 8 measured centres have no finished calculation.", "known_error": "In tests in HSE06 on a few centres, the largest coupling of the atom with the most spin changed by up to 7% in a cell twice as large (5 centres, in SiC, AlN, Si₃N₄ and HfO₂), by up to 3% with a higher cutoff and finer grids (9 centres), and by under 1% when relaxed further (10). In the first two of those tests, weaker couplings changed by up to 11% and 6%. All of those were at the Γ point. For five more centres in smaller cells of InGaZnO₄, In₂O₃ and ZnO, three of them at a mean-value point, the higher cutoff and finer grids changed none by over 4%. In narrower gaps the spin reaches further, and the errors are larger: for Se⁺ in Si, in PBEsol, 512 sites on a mesh changed the nearest Si's coupling by about 20%, and a weaker one by over a factor of two. Each PAW file was tested on a few small radicals or free ions, against all-electron X2C in PySCF in the same functional, with the coupling's operator by our own code. Each isotope below has VASP's error in a for the worst test with s-like spin, and for the worst with pure p or d spin, whose a comes from polarisation alone, where there was such a test. Those errors are percentages of the all-electron HSE06 value, and a positive one lies on the side away from zero. With p or d spin, much of r²SCAN's and PBEsol's difference from HSE06 in a is this error in the core's treatment, so b and the atoms' spins compare the functionals more fairly. The field gradients weren't tested in that way. Quadrupole couplings of B, Zn, Ga, Ge and In may be somewhat off. Searching 61 defects again, with three times the random moves, found a lower state at 7 of their 183 stable charges (4%).", "definitions": "Couplings are for H = S·A·I, with the state's whole spin S, and include the sign of the isotope's magnetic moment. The isotropic part a is the contact term. The axial part b is half of the dipolar principal value of largest size, so an axial tensor has a + 2b along its axis and a − b across it. At g = 2, 28.0 MHz splits a line by 1 mT. Vzz is the electric field gradient's principal value of largest size, and η is |Vxx − Vyy|/|Vzz|. In the methods other than HSE06, b and Vzz are from the principal values whose axes lie nearest to HSE06's. An atom's spin is the net spin, in electrons, of all the space that is nearer to it than to any other atom, so a vacancy's is shared among its neighbours. The parts by angular momentum are those within its PAW sphere, which misses much of a diffuse orbital and can take in some of a neighbour's. Places are in Å from the defect's middle. They and the axes are in the Cartesian frame of the primitive cell below. A small v is a vacancy.", "notes": ["A list of an atom's neighbours stops at twelve, so more can lie within its range of lengths."], "structure_in_HSE06": {"in_words": "One C lies 0.34 Å from a 3-fold site of O, with 1 S at 1.72 Å, 3 Hf at 2.20 to 2.37 Å and 5 O at 2.71 to 2.85 Å. One S lies 0.96 Å from a 3-fold site of O, with 1 C at 1.72 Å, 4 Hf at 2.42 to 3.06 Å and 7 O at 2.69 to 3.10 Å. Those two atoms are 1.72 Å apart.", "atoms_as_element_x_y_z_spin": ["C 0.32 -0.79 0.14 0.63", "S -0.32 0.79 -0.14 0.11", "Hf 2.05 0.42 -0.48 0.00", "Hf -1.39 -2.24 -0.04 0.01", "Hf 1.19 -1.73 2.13 0.04", "Hf -1.40 3.16 0.08 0.01", "Hf -0.82 0.77 -2.71 0.04", "O -2.00 -0.79 -1.51 0.01", "O 1.00 -0.15 -2.41 0.03", "O 2.85 -0.64 1.16 0.01", "O -2.27 2.00 -1.64 0.01", "O 0.01 -0.21 2.83 0.02", "O -0.52 -2.82 1.83 0.01", "O -0.65 2.53 2.01 0.02", "O -2.43 -0.63 1.17 0.00"]}, "spin_on_all_atoms_by_element": {"HSE06": {"C": 0.63, "Hf": 0.11, "O": 0.15, "S": 0.11}, "DD-PBE0": {"C": 0.62, "Hf": 0.11, "O": 0.15, "S": 0.11}, "r²SCAN": {"C": 0.62, "Hf": 0.11, "O": 0.16, "S": 0.11}, "PBEsol": {"C": 0.55, "Hf": 0.12, "O": 0.19, "S": 0.13}}, "isotopes": {"¹³C": {"I": "1/2", "γ/2π_MHz/T": 10.708, "natural_abundance_percent": 1.07, "tests_on_radicals": {"with s-like spin": {"all_electron_a_in_HSE06_MHz": 288, "VASP's_error_percent": {"HSE06": 1, "r²SCAN": 9, "PBEsol": 5}}, "with pure p spin": {"all_electron_a_in_HSE06_MHz": 83.2, "VASP's_error_percent": {"HSE06": 5, "r²SCAN": 40, "PBEsol": 19}}, "VASP's_error_in_b_in_HSE06_percent": 3}}, "³³S": {"I": "3/2", "γ/2π_MHz/T": 3.272, "Q_barn": -0.0678, "natural_abundance_percent": 0.76, "tests_on_radicals": {"with s-like spin": {"all_electron_a_in_HSE06_MHz": 230, "VASP's_error_percent": {"HSE06": 1, "r²SCAN": -3, "PBEsol": 3}}, "with pure p spin": {"all_electron_a_in_HSE06_MHz": 34.3, "VASP's_error_percent": {"HSE06": -1, "r²SCAN": -18, "PBEsol": 18}}, "VASP's_error_in_b_in_HSE06_percent": 0}}, "¹⁷⁷Hf": {"I": "7/2", "γ/2π_MHz/T": 1.728, "Q_barn": 3.37, "natural_abundance_percent": 18.6, "tests_on_radicals": {"with pure d spin": "none", "with s-like spin": {"all_electron_a_in_HSE06_MHz": 511, "VASP's_error_percent": {"HSE06": 10, "r²SCAN": 10, "PBEsol": 12}}, "VASP's_error_in_b_in_HSE06_percent": -7}}, "¹⁷O": {"I": "5/2", "γ/2π_MHz/T": -5.774, "Q_barn": -0.0256, "natural_abundance_percent": 0.038, "tests_on_radicals": {"with s-like spin": {"all_electron_a_in_HSE06_MHz": -275, "VASP's_error_percent": {"HSE06": 3, "r²SCAN": 15, "PBEsol": 6}}, "with pure p spin": {"all_electron_a_in_HSE06_MHz": -58.8, "VASP's_error_percent": {"HSE06": 5, "r²SCAN": 69, "PBEsol": 19}}, "VASP's_error_in_b_in_HSE06_percent": 2}}}, "about_the_shells": "No symmetry was imposed on the runs. The approximate point group has those of the crystal's operations that keep the nearby atoms within 0.07 Å (0.2 Å in a flexible network, if its bonds match), and the main spins and their couplings within 15%, in HSE06 or on a mesh if one was run. Spins and tensors are averaged over it, since the supercell and its k-point often have less symmetry than the defect. Where they split like nuclei by more than that, the group found is too low. A shell is the nuclei of one element that lie about as far from the defect's middle and whose principal values match within about 5% of the largest, by symmetry or by chance. Its values are their mean, and its place, neighbours and axis are those of one of them. Only the defect's own atoms, those with the most spin and the most strongly coupled are given, and none that lies nearly as close to the defect's image in the next cell. The values are for one frozen structure, whose spin can be gathered on fewer atoms than ESR finds. A real centre that hops or tunnels between like distortions shows their average, and one on another of the host's sites may differ.", "approximate_point_group": "C1", "shells": [{"nucleus": "¹³C", "count": 1, "role": "the defect's own and the one with the most spin in HSE06", "place_Å": "0.32 -0.79 0.14", "neighbours": "1 S at 1.72 Å and 3 Hf at 2.20 to 2.37 Å", "spin_on_each_atom": {"HSE06": 0.63, "DD-PBE0": 0.624, "r²SCAN": 0.623, "PBEsol": 0.552}, "spin_in_its_sphere_in_HSE06": {"s": 0.019, "p": 0.318}, "isotropic_a_MHz": {"HSE06": 54.9, "DD-PBE0": 52.9, "r²SCAN": 107, "PBEsol": 42.1}, "core's_part_of_a_in_HSE06_MHz": -66.3, "axial_b_MHz": {"HSE06": 57.4, "DD-PBE0": 57.1, "r²SCAN": 59.2, "PBEsol": 49.7}, "principal_values_in_HSE06_MHz": [170, -3.88, -1.17], "axis_of_b_in_HSE06": "0.07 0.21 0.97"}, {"nucleus": "³³S", "count": 1, "role": "the defect's own", "place_Å": "-0.32 0.79 -0.14", "from_the_nearest_atom_with_the_most_spin_Å": 1.72, "neighbours": "1 C at 1.72 Å and 4 Hf at 2.42 to 3.06 Å", "spin_on_each_atom": {"HSE06": 0.11, "DD-PBE0": 0.112, "r²SCAN": 0.109, "PBEsol": 0.133}, "spin_in_its_sphere_in_HSE06": {"p": 0.046, "d": 0.016}, "isotropic_a_MHz": {"HSE06": -4.44, "DD-PBE0": -4.69, "r²SCAN": 2.66, "PBEsol": -2.08}, "axial_b_MHz": {"HSE06": 10.3, "DD-PBE0": 10.5, "r²SCAN": 9.67, "PBEsol": 12.2}, "principal_values_in_HSE06_MHz": [-16.2, 16.2, -13.3], "axis_of_b_in_HSE06": "0.21 0.50 0.84", "quadrupole_coupling_eQVzz/h_MHz": {"HSE06": -22.4, "DD-PBE0": -22.4, "r²SCAN": -22.5, "PBEsol": -20.6}, "η_in_HSE06": 0.48}, {"nucleus": "¹⁷⁷Hf", "count": 1, "place_Å": "1.19 -1.73 2.13", "from_the_nearest_atom_with_the_most_spin_Å": 2.37, "neighbours": "6 O at 2.04 to 2.23 Å and 1 C at 2.37 Å", "spin_on_each_atom": {"HSE06": 0.043, "DD-PBE0": 0.043, "r²SCAN": 0.041, "PBEsol": 0.041}, "spin_in_its_sphere_in_HSE06": {"s": 0.002, "p": 0.004, "d": 0.03}, "isotropic_a_MHz": {"HSE06": 65.7, "DD-PBE0": 65.2, "r²SCAN": 61.7, "PBEsol": 58.6}, "axial_b_MHz": {"HSE06": 7.59, "DD-PBE0": 7.61, "r²SCAN": 7.25, "PBEsol": 7.14}, "principal_values_in_HSE06_MHz": [80.9, 58.2, 58.1], "axis_of_b_in_HSE06": "0.41 -0.47 0.78"}, {"nucleus": "¹⁷⁷Hf", "count": 1, "place_Å": "-0.82 0.77 -2.71", "from_the_nearest_atom_with_the_most_spin_Å": 3.44, "neighbours": "6 O at 2.04 to 2.29 Å and 1 S at 2.62 Å", "spin_on_each_atom": {"HSE06": 0.04, "DD-PBE0": 0.041, "r²SCAN": 0.043, "PBEsol": 0.046}, "spin_in_its_sphere_in_HSE06": {"s": 0.001, "p": 0.003, "d": 0.027}, "isotropic_a_MHz": {"HSE06": 38.8, "DD-PBE0": 38.9, "r²SCAN": 39.8, "PBEsol": 40.0}, "axial_b_MHz": {"HSE06": 4.51, "DD-PBE0": 4.6, "r²SCAN": 4.35, "PBEsol": 5.1}, "principal_values_in_HSE06_MHz": [47.8, 34.7, 33.8], "axis_of_b_in_HSE06": "0.27 0.12 0.96"}, {"nucleus": "¹⁷⁷Hf", "count": 1, "place_Å": "-1.39 -2.24 -0.04", "from_the_nearest_atom_with_the_most_spin_Å": 2.25, "neighbours": "6 O at 2.03 to 2.27 Å, 1 C at 2.25 Å and 1 S at 3.22 Å", "spin_on_each_atom": {"HSE06": 0.012, "DD-PBE0": 0.013, "r²SCAN": 0.011, "PBEsol": 0.015}, "spin_in_its_sphere_in_HSE06": {"p": 0.001, "d": 0.003}, "isotropic_a_MHz": {"HSE06": 18.0, "DD-PBE0": 18.4, "r²SCAN": 15.4, "PBEsol": 23.7}, "axial_b_MHz": {"HSE06": 3.13, "DD-PBE0": 3.16, "r²SCAN": 3.06, "PBEsol": 3.34}, "principal_values_in_HSE06_MHz": [24.3, 15.5, 14.3], "axis_of_b_in_HSE06": "0.80 0.43 -0.41"}, {"nucleus": "¹⁷O", "count": 1, "place_Å": "1.00 -0.15 -2.41", "from_the_nearest_atom_with_the_most_spin_Å": 2.71, "neighbours": "3 Hf at 2.04 to 2.27 Å", "spin_on_each_atom": {"HSE06": 0.035, "DD-PBE0": 0.035, "r²SCAN": 0.036, "PBEsol": 0.037}, "spin_in_its_sphere_in_HSE06": {"s": 0.001, "p": 0.024}, "isotropic_a_MHz": {"HSE06": -7.13, "DD-PBE0": -6.91, "r²SCAN": -9.52, "PBEsol": -5.36}, "core's_part_of_a_in_HSE06_MHz": 4.1, "axial_b_MHz": {"HSE06": -5.25, "DD-PBE0": -5.27, "r²SCAN": -5.58, "PBEsol": -5.23}, "principal_values_in_HSE06_MHz": [-17.6, -1.95, -1.81], "axis_of_b_in_HSE06": "0.33 0.68 -0.66", "quadrupole_coupling_eQVzz/h_MHz": {"HSE06": 1.04, "DD-PBE0": 0.99, "r²SCAN": 0.79, "PBEsol": 0.75}, "η_in_HSE06": 0.34}, {"nucleus": "¹⁷O", "count": 1, "place_Å": "0.01 -0.21 2.83", "from_the_nearest_atom_with_the_most_spin_Å": 2.77, "neighbours": "3 Hf at 2.04 to 2.14 Å", "spin_on_each_atom": {"HSE06": 0.022, "DD-PBE0": 0.022, "r²SCAN": 0.023, "PBEsol": 0.024}, "spin_in_its_sphere_in_HSE06": {"s": 0.001, "p": 0.014}, "isotropic_a_MHz": {"HSE06": -9.21, "DD-PBE0": -9.06, "r²SCAN": -10.7, "PBEsol": -7.67}, "core's_part_of_a_in_HSE06_MHz": 2.34, "axial_b_MHz": {"HSE06": -3.25, "DD-PBE0": -3.26, "r²SCAN": -3.49, "PBEsol": -3.29}, "principal_values_in_HSE06_MHz": [-15.7, -6.06, -5.85], "axis_of_b_in_HSE06": "-0.06 -0.07 1.00", "quadrupole_coupling_eQVzz/h_MHz": {"HSE06": 0.83, "DD-PBE0": 0.79, "r²SCAN": 0.66, "PBEsol": 0.63}, "η_in_HSE06": 0.81}, {"nucleus": "¹⁷O", "count": 1, "place_Å": "-0.65 2.53 2.01", "from_the_nearest_atom_with_the_most_spin_Å": 3.93, "neighbours": "3 Hf at 2.04 to 2.16 Å", "spin_on_each_atom": {"HSE06": 0.021, "DD-PBE0": 0.021, "r²SCAN": 0.022, "PBEsol": 0.029}, "spin_in_its_sphere_in_HSE06": {"s": 0.001, "p": 0.016}, "isotropic_a_MHz": {"HSE06": -5.92, "DD-PBE0": -5.8, "r²SCAN": -6.98, "PBEsol": -5.07}, "core's_part_of_a_in_HSE06_MHz": 2.71, "axial_b_MHz": {"HSE06": -3.32, "DD-PBE0": -3.39, "r²SCAN": -3.56, "PBEsol": -4.43}, "principal_values_in_HSE06_MHz": [-12.6, -2.65, -2.55], "axis_of_b_in_HSE06": "-0.29 0.64 0.71", "quadrupole_coupling_eQVzz/h_MHz": {"HSE06": 1.13, "DD-PBE0": 1.08, "r²SCAN": 0.95, "PBEsol": 0.68}, "η_in_HSE06": 0.65}], "agreement_between_methods": {"about": "Each is against HSE06. The overlap is 1 − Σ|s − s′|/Σ(|s| + |s′|) over all atoms, and is 1 where their spins are the same. The counts and the mean are over the shells above that have a principal value of 5 MHz or more in HSE06, and the mean is of the changes' sizes, in the principal value whose axis lies nearest to that of HSE06's largest. DD-PBE0 has nearly HSE06's share of exact exchange in this host, so their agreement is little test.", "DD-PBE0": {"overlap_of_the_atoms'_spins": 0.99, "shells_with_the_same_sign_of_a": "8 of 8", "same_strongest_shell": true, "mean_change_in_the_largest_principal_value_percent": 1}, "r²SCAN": {"overlap_of_the_atoms'_spins": 0.99, "shells_with_the_same_sign_of_a": "7 of 8", "same_strongest_shell": true, "mean_change_in_the_largest_principal_value_percent": 18}, "PBEsol": {"overlap_of_the_atoms'_spins": 0.92, "shells_with_the_same_sign_of_a": "8 of 8", "same_strongest_shell": true, "mean_change_in_the_largest_principal_value_percent": 12}}, "host_crystal": {"space_group": "P2_1/c", "primitive_cell_Å": ["5.1136 0.0000 -0.0068", "0.0000 5.1816 0.0000", "-0.8647 0.0000 5.2237"], "supercell_matrix": [[-1, 2, -1], [1, 2, 1], [2, -1, -1]], "nearest_image_Å": 12.4}, "run_times": ["a rough start in PBEsol or PBEsol+U, an HSE06 relaxation, and the couplings in HSE06 and then in the three other methods, in VASP (144 atoms): 5,191 s on 16 vCPUs (AMD EPYC)."]}